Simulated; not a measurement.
{"formula": "Na2Ti2Sb2O", "space_group": "I4/mmm", "property": "surface energy and work function", "of": {"face": "(1 0 1)", "terminations": ["half a plane of Na, with TiO at 0.73 Å beneath it as cut", "half a plane of Na, with Sb at 0.80 Å beneath it as cut"]}, "method": {"name": "r²SCAN on a slab", "program": "dft", "known_error": "In our r²SCAN tests on four faces of Fe and Ni, work functions were 0.25 to 1.0 eV too low, and Fe's mean surface energy matched measurement; other magnets' are untested."}, "notes": ["The slab was started in the crystal's magnetic order, and no other was tried at the face.", "The surface stress is rough: in our test on one face of a metal, it went from 0.8 to 1.9 N/m with the mesh and the thickness.", "The moments are sizes, for each element's outermost atoms, however deep those lie. Each is within a sphere whose radius is about 0.4 of its atom's shortest bond, so a change in that bond at the face changes the value by that alone.", "The cut leaves half of one plane on each side, and a face that ends in a whole plane can have very different values.", "The cut breaks 12.7 Na–Sb (3.10 to 3.27 Å), 5.6 Ti–Sb (2.87 to 2.90 Å), 5.6 Ti–Ti (2.90 to 2.99 Å), 2.8 Ti–O (2.08 Å) and 1.4 Na–O (2.98 Å) bonds per nm², for the two new faces together.", "The slab's two sides differ, so its energy and stress are their means, and any pair of numbers is in the order of the terminations.", "The slab is bare and stoichiometric. A learned potential (PET-OMat) chose its cut and starting positions, from which r²SCAN relaxed it, with its middle held. A reconstruction may have been missed, and no other thickness was tried.", "The values leave out spin–orbit coupling.", "The remaining notes are on the crystal's structure and ground state.", "r²SCAN can give a metal moments that are too large, or that the real one lacks, and can choose the wrong order."], "caution": "Some of these results are doubtful; see the notes after them.", "values": {"mean_surface_energy_J_per_m2": 0.79, "work_function_eV": [2.28, 3.57], "mean_tensile_surface_stress_averaged_over_directions_N_per_m": 0.5, "outer_atoms_move_out_from_slab_middle_A": [{"Na": 0.01}, {"Na": 0.11}], "moment_within_spheres_of_topmost_atoms_μB": [{"Ti": {"least": 0.43, "greatest": 0.84}}, {"Ti": 0.32}], "their_moment_within_spheres_in_the_crystal_μB": [{"Ti": 0.53}, {"Ti": 0.53}]}, "structure": {"cell": {"a": 4.168, "c": 16.51}, "sites": [["Na", "4e", 0, 0, 0.181], ["Ti", "4c", 0, 0.5, 0], ["Sb", "4e", 0, 0, 0.3788], ["O", "2a", 0, 0, 0]], "relaxed_in": "r²SCAN", "starting_structure": "a measured one from the Crystallography Open Database", "slab": {"atoms": 56, "thickness_A": 16.2, "surface_cell": {"a": 8.34, "b": 8.77, "gamma": 76.2}}}, "ground_state": {"method": "r²SCAN", "program": "dft", "energy_above_hull_meV_per_atom": 0, "magnetic_order": "antiferromagnetic"}, "notes_on_the_results": {"notes": ["Those differ slightly, which adds to the error of any difference between the runs, and can by itself fail a check.", "Relaxing forms new Sb–Sb bonds of 2.85 Å.", "It moves Sb atoms by up to 1.1 Å, so the values are of a face that has rearranged, and may no longer end as it was cut.", "Another cut of this face gives 0.76 J/m², as the mean of its two sides.", "The remaining notes are on the crystal's structure and ground state.", "In its magnetic order, a distortion shifts atoms by up to 0.03 Å, which is averaged out in the structure that is given.", "The ground state's bands, in r²SCAN, touch or overlap only slightly, and that functional can close a real gap."]}, "run_times": {"this_property": ["The learned potential PET-OMat, first guess at the structure, which DFT may not use (28 atoms): 12 s on 4 vCPUs (AMD EPYC).", "The learned potential PET-OMat, screening and relaxations of candidate slabs, 3 runs (at most 96 atoms): from 42 s (1 face) to 3.0 min (10 faces) on 16 vCPUs (AMD EPYC), summing to 4.7 min.", "r²SCAN relaxation in a fixed cell (56 atoms, 25 k-points, spin-polarised, cell with vacuum, 5 steps): 6 s on one H100 GPU.", "r²SCAN relaxation in a fixed cell, 3 runs (56 atoms, spin-polarised, cell with vacuum): from 13 min (25 k-points, 7 steps) to 22 min (25 k-points, 10 steps) on 16 vCPUs (Intel Xeon), summing to 50 min.", "r²SCAN single point (56 atoms, 49 k-points, spin-polarised, cell with vacuum): 8 s on one H100 GPU.", "r²SCAN single point, 7 runs (spin-polarised): from 95 s (28 atoms, 392 k-points) to 9.6 min (56 atoms, 49 k-points, cell with vacuum) on 16 vCPUs, summing to 40 min.", "r²SCAN relaxation in a fixed cell, with its SCF unconverged (56 atoms, 20 k-points, spin-polarised, cell with vacuum): 1.9 h on 16 vCPUs (Intel Xeon).", "r²SCAN relaxation in a fixed cell (56 atoms, 20 k-points, spin-polarised, cell with vacuum, 9 steps): 3.2 h on 32 vCPUs (Intel Xeon).", "Together these used 159 vCPU-hours and 14 s of an H100.", "These runs were for 5 cuts of its faces together."]}}